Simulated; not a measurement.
{"formula": "Y5RhAg4", "space_group": "P4/mmm", "property": "relaxed structure and formation energy", "method": {"name": "r²SCAN", "program": "dft", "known_error": "On alloys and other crystals with few anions or none in our tests, it missed measured formation enthalpies by 0.05 eV per atom and volumes by 1.5% on average. Its competing phases and elements may have used any of our builds. Put on one zero, their energies agreed within 0.13 meV per atom in nine of ten, but about one magnetic run in fifty ended in another state."}, "notes": ["A learned potential took the relaxation's first steps, and DFT finished it. No distortion of lower symmetry was looked for, except any that an order of spins or orbitals brings, so the crystal may be unstable against one.", "The hull is built from a list of measured and predicted phases of these elements, in the same method. Most of those were relaxed by a learned potential and then loosely by DFT, which in a few left the potential's cell as it was.", "In our tests the cohesive energies of 22 transition metals missed by 0.4 eV per atom on average, and a compound carries its elements' errors in proportion.", "The states at the Fermi level are averaged over about 0.1 eV.", "A label such as Y1 counts that element's sites, in the structure's order.", "The formation energy is relative to hcp Y (ferromagnetic in r²SCAN, unlike the real metal; the moments lower that metal by about 40 meV per Y atom), fcc Rh and fcc Ag.", "Our list of phases has no other structure of this formula, so none was compared."], "structure": {"cell": {"a": 3.559, "c": 18.147}, "sites": [["Y", "1a", 0, 0, 0], ["Y", "2g", 0, 0, 0.2044], ["Y", "2g", 0, 0, 0.4097], ["Rh", "1d", 0.5, 0.5, 0.5], ["Ag", "2h", 0.5, 0.5, 0.1013], ["Ag", "2h", 0.5, 0.5, 0.3064]], "relaxed_in": "r²SCAN", "before_relaxation": {"source": "a calculated one from the Alexandria database", "space_group": "P4/mmm", "cell": {"a": 3.586, "c": 18.182}, "sites": [["Y", "1a", 0, 0, 0], ["Y", "2g", 0, 0, 0.2051], ["Y", "2g", 0, 0, 0.4102], ["Rh", "1d", 0.5, 0.5, 0.5], ["Ag", "2h", 0.5, 0.5, 0.1019], ["Ag", "2h", 0.5, 0.5, 0.3059]]}}, "values": {"formation_energy_eV_per_atom": -0.427, "energy_above_hull_meV_per_atom": 8, "cohesive_energy_eV_per_atom": 4.18, "band_gap_eV": 0.0, "states_at_fermi_level_per_eV_per_atom": 0.63, "unenhanced_sommerfeld_coefficient_mJ_per_K2_per_mol_of_atoms": 1.47, "density_g_per_cm3": 7.07, "volume_Å3_per_atom": 22.99, "magnetic_order": "none", "dimensions_of_bonding": 3, "is_polar": false, "nearest_neighbours_Å": {"Y–Rh": 3.0, "Y–Ag": 3.12}, "neighbours": {"Y1": "8 Ag at 3.12 Å and 4 Y at 3.56 Å", "Y2": "8 Ag (4 at 3.12 and 4 at 3.14 Å) and 4 Y at 3.56 Å", "Y3": "4 Rh at 3.00 Å, 4 Ag at 3.14 Å and 5 Y (1 at 3.28 and 4 at 3.56 Å)", "Rh": "8 Y at 3.00 Å and 2 Ag at 3.51 Å", "Ag1": "8 Y (4 at 3.12 and 4 at 3.14 Å) and 4 Ag at 3.56 Å", "Ag2": "8 Y (4 at 3.12 and 4 at 3.14 Å), 1 Rh at 3.51 Å and 4 Ag at 3.56 Å"}, "shortest_distances_of_other_pairs_Å": {"Rh–Rh": 3.56}, "lowest_mixture_of_other_formulas": [{"formula": "YAg", "space_group": "Pm-3m", "share_of_atoms": 0.7, "formation_energy_eV_per_atom": -0.323, "structure_is_from": "the Materials Project"}, {"formula": "Y3Rh2Ag", "space_group": "P4/mmm", "share_of_atoms": 0.3, "formation_energy_eV_per_atom": -0.696, "structure_is_from": "OQMD"}], "energy_above_that_mixture_meV_per_atom": 8}, "notes_on_the_results": {"notes": ["No lower state came from starting with parallel or opposed spins."]}, "run_times": {"relaxation_and_ground_state": ["The learned potential PET-MAD, first guess at the structure, which DFT may not use (10 atoms): 12 s on 4 vCPUs (AMD EPYC).", "r²SCAN single point, 9 runs (10 atoms): from 8 s (196 k-points, light settings) to 20 s (50 k-points, spin-polarised) on 4 vCPUs (AMD EPYC), summing to 2.1 min.", "r²SCAN single point, 4 runs (20 atoms, spin-polarised, light settings): from 12 s (81 k-points) to 36 s (72 k-points) on 16 vCPUs, summing to 77 s.", "r²SCAN relaxation (10 atoms, 162 k-points, 5 steps): 25 s on 4 vCPUs (AMD EPYC).", "r²SCAN relaxation (10 atoms, 392 k-points, 4 steps): 8 s on 16 vCPUs (AMD EPYC).", "r²SCAN single point with band energies (10 atoms, 256 k-points, bands at 124 k-points): 12 s on 16 vCPUs (AMD EPYC).", "Together these used 37 vCPU-minutes."]}}